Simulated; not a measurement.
{"formula": "BaSrNiWO6", "space_group": "F-43m", "property": "orbital make-up of the electronic states", "method": {"name": "r²SCAN+U (U = 2.4 eV on Ni and 3 eV on W), with Löwdin's projections of the states", "program": "our DFT code", "known_error": "In our tests on eleven compounds of Cr to Ni, VASP's U, which acts on other orbitals than our DFT code's, gave the d states 1 to 9 points more of the valence edge, in one made the lowest empty state another band's, and moved the d states' centre up by up to 0.4 eV and the anion's p down by up to 0.6 in the five where those were compared, while another choice of orbitals often changes a share by 10 to 60% of itself."}, "notes": ["Our DFT code projects the states on free atoms' orbitals, made orthogonal by Löwdin's method, and our own script averages over energy, so counts and shares are approximate.", "A shell's centre is the mean energy of the middle 80% of its filled states, over all its element's atoms, and its marks are the means around their 10% and 90% points. Its count includes its share of the bonds, so a formally empty shell has one too.", "What a shell has below the lowest energy that is counted, as in the 2s bands of N, O and F, is left out, so its count can be short.", "Energies are from the valence-band top, and states are counted down to −12 eV, or −17 for Ba 5p. A shell may have gaps between its marks, so its centre is a mean and needn't be a level. Weight in a distant band can pull a mark far out, and the centre too.", "The U lowers the filled states of the shell that it acts on and raises the empty ones, so these figures depend on its size.", "The shares of the highest filled and the lowest empty state are means over any states that are degenerate with them. Those within 0.3 eV can differ, since a flatter band nearby can outweigh that state.", "The rest of the states lies in shells that aren't named, such as most elements' outer s, or in no orbital, as between the atoms. Most metals' empty p shells aren't projected on, so their neighbours' counts and shares take in part of that weight.", "The empty d shells of Ba and Sr are projected on for the shares, and not for the counts.", "The d shells of Ba and Sr are wide enough to take in part of the neighbours' states, so their weight in the filled states can be too high.", "These states are calculated without spin–orbit coupling, which would split Ba 5p and W 5d.", "The remaining notes are on the crystal's structure and ground state.", "In our tests on oxides of divalent Mn or Ni, the gap in r²SCAN with a U was mostly too narrow, by up to 1.8 eV.", "r²SCAN+U can choose the wrong magnetic order, or give one to a crystal that really has none."], "structure": {"cell": {"a": 7.997}, "sites": [["Ba", "4a", 0, 0, 0], ["Sr", "4b", 0.5, 0.5, 0.5], ["Ni", "4c", 0.25, 0.25, 0.25], ["W", "4d", 0.75, 0.75, 0.75], ["O", "24g", 0.5098, 0.25, 0.25]], "relaxed_in": "r²SCAN+U (U = 2.4 eV on Ni and 3 eV on W)", "starting_structure": "a calculated one from the Materials Project"}, "values": {"filled_shells": {"Ba 5p": {"electrons_per_atom": 5.9, "centre_eV": -10.06, "lower_mark_eV": -10.3, "upper_mark_eV": -8.0}, "Ni 3d": {"electrons_per_atom": 8.2, "centre_eV": -2.32, "lower_mark_eV": -4.8, "upper_mark_eV": -0.3}, "W 5d": {"electrons_per_atom": 3.0, "centre_eV": -4.08, "lower_mark_eV": -5.4, "upper_mark_eV": -2.6}, "O 2p": {"electrons_per_atom": 5.1, "centre_eV": -2.12, "lower_mark_eV": -4.8, "upper_mark_eV": -0.3}}, "shares_within_0.3_eV_of_the_valence_band_top_percent": {"O 2p": 77, "Ni 3d": 19, "Ba 5d": 1, "Sr 4d": 1, "W 5d": 1, "the rest": 2}, "shares_within_0.3_eV_of_the_conduction_band_bottom_percent": {"W 5d": 62, "O 2p": 23, "Ba 5d": 5, "Sr 4d": 3, "Ni 3d": 1, "the rest": 5}, "shares_of_the_highest_filled_state_percent": {"O 2p": 83, "Ni 3d": 13, "W 5d": 1, "the rest": 3}, "shares_of_the_lowest_empty_state_percent": {"W 5d": 66, "O 2p": 16, "Ba 5d": 7, "Sr 4d": 5, "Ni 3d": 2, "the rest": 4}}, "ground_state": {"method": "r²SCAN+U", "program": "our DFT code", "energy_above_hull_meV_per_atom": 11, "magnetic_order": "antiferromagnetic"}, "notes_on_the_results": {"notes": ["The highest energy at which Ba 5p holds most of the states is −9.70 eV, and the next band begins 3.80 eV above that."]}, "run_times": {"this_property": ["Our DFT code, r²SCAN+U single point with density of states, 2 runs (20 atoms, 5×5×5 k-mesh, 12×12×12 k-mesh for the density of states, spin-polarised): 2.3 to 2.4 min each on 16 vCPUs (AMD EPYC).", "Of these, the runs added for the analysis of the shells (methods run: r²SCAN+U) used 38 vCPU-minutes.", "Of these, the runs added for the analysis of the band edges (methods run: r²SCAN+U) used 36 vCPU-minutes.", "A calculation may also rest on runs that weren't added for it."]}}